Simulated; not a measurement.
{"step": "Al(N(CH3)2)I2* → Al(N(CH3)2)I* + I*", "face": "θ-CuAl₂(001)", "about": "Part of a network of reactions for the thermal atomic layer deposition of CuAl2 on itself. The slab was cut from the crystal at rev-vdW-DF2's lattice (a = 6.044, c = 4.870 Å), and is 7.1 Å thick, with its lowest 55% of atoms held and Al outermost. In rev-vdW-DF2 it had the lowest surface energy of 29 endings of 9 low-index faces that aren't polar, each in its smallest cell, at chemical potentials midway between those of the film's equilibria with its two neighbouring solids. In rev-vdW-DF2's tests of this slab with Cl, CO and an adatom, a finer k-mesh than the energies' moved an energy of adsorption by up to 0.07 eV (5.8%), a wider cell (where the site was the same) by 0.02 eV (1.8%), and more held layers by 0.10 eV (8.0%), where the percentages are of those energies' mean size. The film is taken to be this form of the crystal, though it may grow in another, or be amorphous.", "method": "Plane-wave PAW DFT in our DFT code. rev-vdW-DF2 made the structures and vibrations, from starts that learned potentials proposed, and r²SCAN+rVV10, optB88-vdW and RPBE are single points on those structures. optB88-vdW is close kin to rev-vdW-DF2, so their agreement shows little, and RPBE has no dispersion, so it binds large fragments too weakly. A star marks what is adsorbed. Each fragment is alone in its cell on a clean face, where a film that grows is crowded and rough. Energies are electronic, with no zero-point energy unless they say so. The slab is Al64Cu24, with its lowest 48 atoms held, in a cell of 1.46 nm² by 25 Å, with a dipole correction. Its k-mesh is 3×3 for structures and 3×3 for energies, which are extrapolated from a Gaussian smearing of 0.2 eV. Each energy had a search for lower electronic states. rev-vdW-DF2's also tested for a magnet, and the other methods have spin only where it found one. Wavenumbers are with the slab held still, so by the reduced mass the stretch of a bond to one of its atoms is too low, by up to about half where that atom is much the lighter. Reactants and products are each at their lowest found, and apart, from runs that aren't among those timed here. Free molecules and solids were relaxed in rev-vdW-DF2 too, in cells and meshes of their own, and each method has one cutoff for them and the slab. Atoms count as bonded within 1.22 times the sum of their covalent radii plus 0.1 Å, and hollows of different stacking aren't told apart.", "search": "The learned potential PET-MAD began 18 scans and 40 guesses with the bonds half made, and refined the lowest, which it also tried at 24 other places. Another learned potential climbed from 32 copies of the lowest tops. DFT tried 4 of the lowest paths, and a lower one may exist. Moves between sites and conformers are taken to be faster than the step. One calculator jumped between all these structures, which is the likely cause of any warning on its trajectory's energy.", "known_errors": ["Against 15 barriers of small molecules on Ru, Rh, Ir and NiAl, derived from measurements (three are those of functionals that match molecular beams, one of them RPBE), the mean absolute error was 0.41 eV (46% of the mean size) in rev-vdW-DF2, 0.50 (55%) in r²SCAN+rVV10, 0.35 (39%) in optB88-vdW and 0.16 (18%) in RPBE. On average rev-vdW-DF2 put the 7 from the gas 0.56 eV (77%) too low, the 5 splittings on the surface 0.29 eV (31%) too low and the 3 recombinations 0.28 eV (22%) too high. In rev-vdW-DF2, 29 differences between them of over 0.2 eV (0.87 on average) were 58% off, and 86% had the right sign. So rev-vdW-DF2 missed our pass mark (0.2 eV and 25%, with differences under 50% off and 85% right in sign). RPBE met it. Trends between faces are barely tested. No measured case had a halogen, a precursor or a large ligand, or was on Mo or a silicide.", "In all 26 whole reactions that were checked against tabulated enthalpies (of metal halides, carbonyls and RuO₄), all four methods put the way from the gaseous precursor to the film too far uphill, by a mean 1.6 to 1.9 eV a molecule (47% to 57% of the mean size). Their spread doesn't show this error, and how it's shared among the steps is unknown.", "A random 162 steps were searched again on PET-MAD alone, about three times as hard and from another seed. In rev-vdW-DF2 its top was over 0.1 eV lower (about 14% of a typical barrier) in 24, and that much higher in 11. Only 10 of the lower ones were converged saddles that lead to the products, and those were at most 0.5 eV lower.", "As a test of the program alone, VASP made r²SCAN+rVV10 single points on the same structures for 1099 steps of smaller fragments without spin. Its barriers differed from our DFT code's by a mean 0.004 eV (0.6% of their mean size), and by at most 0.03."], "outcome": "The top is a saddle that was converged on DFT's forces, with a negative curvature along its mode. DFT relaxations from its two sides gave the structures before and after it. Those could stop at 0.05 eV/Å, so either may be a shelf and no true minimum.", "top_above_the_reactants_eV": {"rev-vdW-DF2": 0.1, "r²SCAN+rVV10": 0.23, "optB88-vdW": 0.09, "RPBE": 0.01, "range": "0.22 eV, 205% of their mean size (0.14 eV without RPBE)"}, "top_above_the_free_molecule_eV": {"rev-vdW-DF2": -2.31, "r²SCAN+rVV10": -2.33, "optB88-vdW": -2.42, "RPBE": -1.14, "range": "1.28 eV, 62% of their mean size (0.11 eV without RPBE)", "signs": "agree"}, "reaction_energy_eV": {"rev-vdW-DF2": -0.15, "r²SCAN+rVV10": -0.2, "optB88-vdW": -0.16, "RPBE": -0.27, "range": "0.12 eV, 62% of their mean size (0.05 eV without RPBE)", "signs": "agree"}, "rates": {"about": "By transition-state theory, at kT/h over the highest in free energy of the top and the two sides, with no tunnelling, diffusion or count of equivalent paths. Where two fragments meet, a constant is per site, and is to be multiplied by both coverages. The adsorbate's atoms vibrate harmonically on a rigid slab, with imaginary modes and those under 50 cm⁻¹ raised to that, which understates the entropy of what is loosely bound.", "°C": [200, 300, 400], "forward": {"rev-vdW-DF2_zero_point_change_to_the_top_eV": -0.01, "rev-vdW-DF2_prefactor_over_the_top_at_300_°C_per_s": "3.1e+12", "log10_rate_constant_per_s": {"rev-vdW-DF2": [11.5, 11.7, 11.8], "r²SCAN+rVV10": [10.2, 10.6, 10.9], "optB88-vdW": [11.7, 11.8, 11.9], "RPBE": [12.5, 12.5, 12.5], "range": [2.3, 1.9, 1.6], "range_without_RPBE": [1.5, 1.2, 1.0]}}, "backward": {"rev-vdW-DF2_zero_point_change_to_the_top_eV": 0.0, "rev-vdW-DF2_prefactor_over_the_top_at_300_°C_per_s": "2.6e+12", "log10_rate_constant_per_s": {"rev-vdW-DF2": [9.7, 10.2, 10.5], "r²SCAN+rVV10": [7.8, 8.6, 9.2], "optB88-vdW": [9.7, 10.2, 10.6], "RPBE": [9.5, 10.0, 10.4], "range": [1.9, 1.6, 1.4], "range_without_RPBE": [1.9, 1.6, 1.4]}}, "from_the_gas": {"about": "Of an ideal gas that is trapped at every collision, and then either leaves or takes this step, on 15 sites a nm².", "collisions_per_site_and_s_at_10_Pa": [4500.0, 4100.0, 3800.0], "log10_chance_per_collision": {"rev-vdW-DF2": [0.0, 0.0, 0.0], "r²SCAN+rVV10": [0.0, 0.0, 0.0], "optB88-vdW": [0.0, 0.0, 0.0], "RPBE": [0.0, 0.0, 0.0], "range": [0.0, 0.0, 0.0], "range_without_RPBE": [0.0, 0.0, 0.0]}}}, "in_rev-vdW-DF2": {"apart": {"Al(N(CH3)2)I2*": "Al to 2 Al; N to 1 Al; I to 1 Al", "Al(N(CH3)2)I*": "Al to 3 Al; N to 1 Al", "I*": "I to 2 Al"}, "along_the_path": {"before": {"eV_against_the_top_on_the_structures_mesh": -0.07, "parting_Al1–I11_Å": 2.78, "bonded": "Al to 2 Al; N to 1 Al; I to 1 Al"}, "top": {"eV_against_the_top_on_the_structures_mesh": 0.0, "parting_Al1–I11_Å": 3.38, "bonded": "Al to 3 Al; N to 1 Al; I to 1 Al"}, "after": {"eV_against_the_top_on_the_structures_mesh": -0.07, "parting_Al1–I11_Å": 4.54, "bonded": "Al to 3 Al; N to 1 Al; I to 1 Al"}}, "at_the_top": {"bonds_to_the_slab_Å": {"Al1–Al(s)": [2.54, 2.85, 2.98], "N6–Al(s)": [2.02], "I11–Al(s)": [2.69]}, "own_bonds_Å": {"Al1–N6": 1.98, "C2–N6": 1.48, "N6–C7": 1.49, "Al1–I12": 2.54}, "bader_charge_e": -1.32, "bader_charges_e": {"Al1": 0.99, "C2": 0.29, "N6": -1.52, "C7": 0.28, "I11": -0.69, "I12": -0.72}, "work_function_eV": {"clean": 4.06, "with_it": 4.4}, "largest_move_of_a_slab_atom_Å": 0.53, "wavenumbers_cm-1": "42i 18 30 35 54 81 97 109 149 196 204 256 265 291 341 369 456 498 875 1004 1074 1083 1135 1197 1382 1409 1413 1429 1432 1446 2903 2908 2967 2971 2988 3012", "structure_Å": "Al1 0.00 0.00 2.25; C2 -1.24 2.56 3.07; H3 -2.18 2.21 2.64; H4 -1.20 3.66 3.02; H5 -1.21 2.26 4.13; N6 -0.08 1.98 2.34; C7 1.15 2.55 2.94; H8 2.05 2.10 2.48; H9 1.19 2.35 4.02; H10 1.18 3.64 2.78; I11 -3.26 -0.58 2.92; I12 1.20 -0.95 4.28; Al(s) 1.91 0.11 -0.03; Al(s) -0.81 -1.19 0.15; Al(s) -0.04 2.11 0.33; Al(s) -3.82 -0.17 0.32"}}, "notes": ["No barrier was sought between the gas and its adsorbed state."], "run_times": ["a search for a fragment's poses with the learned potential PET-MAD (100 atoms): 253 s on 16 vCPUs (AMD EPYC).", "a search for a step's saddles with the learned potential PET-MAD (100 atoms): 950 s on 16 vCPUs (Intel Xeon).", "rev-vdW-DF2 search for a saddle and its ends in our DFT code, with the learned potential PET-MAD choosing the steps, 2 runs (100 atoms): 842 to 948 s each on 16 vCPUs (AMD EPYC, Intel Xeon).", "rev-vdW-DF2 relaxation of a slab in our DFT code (88 atoms): 45 s on 16 vCPUs (AMD EPYC).", "rev-vdW-DF2 single point on a slab in our DFT code, with a search for lower electronic states, 3 runs (88 to 100 atoms): 29 to 324 s each on 16 vCPUs (AMD EPYC).", "r²SCAN+rVV10 single point on a slab in our DFT code, with a search for lower electronic states, 2 runs (88 to 100 atoms): 112 to 146 s each on 16 vCPUs (AMD EPYC).", "optB88-vdW single point on a slab in our DFT code, with a search for lower electronic states, 2 runs (88 to 100 atoms): 32 to 52 s each on 16 vCPUs (AMD EPYC).", "RPBE single point on a slab in our DFT code, with a search for lower electronic states, 2 runs (88 to 100 atoms): 34 to 46 s each on 16 vCPUs (AMD EPYC).", "searches for saddles and their ends with a learned potential, and not DFT (100 atoms): 23 s on one shared H100.", "rev-vdW-DF2 force constants of an adsorbate by finite differences in our DFT code, 2 runs (100 atoms): 957 to 2,352 s each on 16 vCPUs (AMD EPYC, Intel Xeon)."]}